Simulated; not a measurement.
{"formula": "CaZnGaAl2", "space_group": "I4mm", "property": "orbital make-up of the electronic states", "method": {"name": "r²SCAN, with Löwdin's projections of the states", "program": "our DFT code", "known_error": "In our tests on 61 crystals, our DFT code and VASP agreed within 0.05 eV on a centre and 1 point on a share nine times in ten, but another choice of orbitals often changes a share by 10 to 60% of itself, and typically moves a centre by 0.1 eV, or by 0.3 for an early metal's d and 0.7 for a metal's p."}, "notes": ["Our DFT code projects the states on free atoms' orbitals, made orthogonal by Löwdin's method, and our own script averages over energy, so counts and shares are approximate.", "A shell's centre is the mean energy of the middle 80% of its filled states, over all its element's atoms, and its marks are the means around their 10% and 90% points. Its count includes its share of the bonds, so a formally empty shell has one too.", "In our tests against measurement (in arXiv:1505.05245 and arXiv:2007.11150), r²SCAN put the d states of Zn and Cd 1.6 to 3.2 eV too high.", "Energies are from the Fermi level, and states are counted down to −17 eV. A shell may have gaps between its marks, so its centre is a mean and needn't be a level. Weight in a distant band can pull a mark far out, and the centre too.", "Densities of states are of both spins, and are converged to about 5%, except beside narrow peaks and in dips. Those at the Fermi level are averaged over about 0.1 eV, so beside a steep edge they take in its tail.", "The rest of the states lies in shells that aren't named, such as most elements' outer s, or in no orbital, as between the atoms. Most metals' empty p shells aren't projected on, so their neighbours' counts and shares take in part of that weight.", "The empty d shell of Ca is projected on for the shares, and not for the counts.", "The d shell of Ca is wide enough to take in part of the neighbours' states, so its weight at the Fermi level can be too high."], "structure": {"cell": {"a": 4.128, "c": 11.249}, "sites": [["Ca", "2a", 0, 0, 0], ["Zn", "2a", 0, 0, 0.3884], ["Ga", "2a", 0, 0, 0.6073], ["Al", "4b", 0, 0.5, 0.2511]], "relaxed_in": "r²SCAN", "starting_structure": "a calculated one from the Open Quantum Materials Database"}, "values": {"filled_shells": {"Zn 3d": {"electrons_per_atom": 9.9, "centre_eV": -7.92, "lower_mark_eV": -8.1, "upper_mark_eV": -7.7}, "Ga 4s": {"electrons_per_atom": 1.2, "centre_eV": -6.89, "lower_mark_eV": -9.6, "upper_mark_eV": -2.7}, "Ga 4p": {"electrons_per_atom": 2.9, "centre_eV": -2.98, "lower_mark_eV": -6.6, "upper_mark_eV": -0.8}, "Al 3p": {"electrons_per_atom": 2.5, "centre_eV": -3.61, "lower_mark_eV": -8.1, "upper_mark_eV": -0.9}}, "states_at_the_fermi_level_per_eV_per_atom": 0.19, "mean_states_per_eV_per_atom_in_ranges_from_the_fermi_level": {"−1.5 to 0 eV": 0.3, "−0.3 to 0 eV": 0.17, "0 to 0.3 eV": 0.22, "0 to 1.5 eV": 0.33}, "shares_at_the_fermi_level_percent": {"Al 3p": 35, "Ca 3d": 24, "Ga 4p": 18, "Ga 4s": 1, "Zn 3d": 1, "the rest": 21}, "states_at_the_fermi_level_per_eV_per_atom_of_its_element": {"Ca 3d": 0.23, "Zn 3d": 0.008, "Ga 4s": 0.009, "Ga 4p": 0.17, "Al 3p": 0.16}}, "ground_state": {"method": "r²SCAN", "program": "our DFT code", "energy_above_hull_meV_per_atom": 0, "magnetic_order": "none"}, "notes_on_the_results": {"notes": ["Within 1.5 eV of the Fermi level the density of states, per eV and atom and averaged over about 0.1 eV, is highest (0.45) at +1.30 eV. Within 1.5 eV of the Fermi level it is lowest (0.17) at −0.20 eV."]}, "run_times": {"this_property": ["Our DFT code, r²SCAN single point with density of states, 2 runs (5 atoms, 9×9×9 k-mesh, 17×17×17 k-mesh for the density of states): 45 to 48 s each on 4 vCPUs (AMD EPYC).", "Of these, the runs added for the analysis of the shells (methods run: r²SCAN) used 3.0 vCPU-minutes.", "Of these, the runs added for the analysis of the Fermi level (methods run: r²SCAN) used 3.2 vCPU-minutes.", "A calculation may also rest on runs that weren't added for it."]}}